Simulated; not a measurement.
{"material": "amorphous Ge₂₂In₁₄S₅₈Se₆", "nominal_atomic_percent": {"Ge": 22.0, "In": 14.0, "S": 58.0, "Se": 6.0}, "how_its_cells_were_made": "A learned potential (a NEP) cooled 6 melts of about 100 atoms (starting temperature 1200 K) at 0.7 K/ps, under 0.3 GPa, and another, PET-MAD, annealed them. VASP, in r²SCAN+rVV10 without spin, then relaxed each glass's atoms and volume at 0 K. The melts were cooled under a load, which was chosen to bring six trial glasses near their measured densities. So fast a quench leaves more disorder than a real glass has, and the composition may really crystallise or unmix.", "cells": 6, "density": {"method": "The volume that VASP's r²SCAN+rVV10 gave after the learned potential's quench.", "known_error": "It was about 4% under the measured density in 32 chalcogenide glasses and films.", "g_per_cm3": 3.52}, "thermal_conductivity": {"method": "Calculated by the harmonic theory of Allen and Feldman, in r²SCAN+rVV10 without spin, by our plane-wave PAW DFT code. That relaxed each cell's atoms again at its volume, to 0.003 eV/Å, and found its force constants by perturbation theory, at 300 eV and Γ. They were interpolated to 4×4×4 wavevectors, with the long-ranged forces of the Born charges. A mode's diffusivity sums its couplings to the others by the heat flux, and we gave that sum's delta function a Gaussian's standard deviation of 0.57 to 0.59 meV, which is four spacings of the lower half of the modes. The modes have Bose–Einstein statistics, and the structure is frozen at every temperature. Anharmonicity, the long free paths of sound waves, any electrons' heat and a film's interfaces are left out.", "known_error": "It usually reads low, and it failed its check on changes. For about 35 chalcogenide glasses and films at room temperature, it gave a median of about 0.75 of the measured value, and 0.6 to 1.15 for eight in ten. Most bulk selenides read about 0.7, as did Ge₂Sb₂Te₅, the best-measured film, while one laboratory's films and two Te-rich glasses mostly read high. It followed the changes among bulk Ge–Ga–Se glasses, but among like tellurides it did worse than assuming none. Other temperatures are unchecked, and many such glasses soften or crystallise below 600 K.", "numerical_tests": "In tests on about ten chalcogenide cells, another k-point moved the value at 300 K by up to 4%, and the recommended 500 eV by about 1% at most. Leaving out the Born charges' forces lowered it by 2 to 6%. VASP's force constants, with our own sum, gave 7% more in one cell. Twice the atoms moved GeSe₂'s by −1 ± 3%.", "at_300_k_w_per_m_k": 0.213, "its_standard_error_over_the_cells": 0.004, "by_cell_at_300_k_w_per_m_k": {"1": 0.21, "2": 0.214, "3": 0.196, "4": 0.223, "5": 0.223, "6": 0.213}, "thermal_diffusivity_at_300_k_mm2_per_s": 0.149, "by_temperature_w_per_m_k": {"100 K": 0.171, "150 K": 0.192, "200 K": 0.203, "250 K": 0.209, "300 K": 0.213, "400 K": 0.217, "500 K": 0.219, "600 K": 0.221}}, "minimum_thermal_conductivity": {"method": "Cahill and Pohl's formula, for comparison, with the speeds of sound from Voigt's averages of VASP's r²SCAN+rVV10 elastic constants. For those a learned potential proposed how the ions follow a strain.", "known_error": "It reads high. For about 35 chalcogenides, the value at 300 K was a median 1.3 times the measured one, and 1.1 to 2.1 for eight in ten. Such cells' Young's moduli average about 14% under the measured ones, so the speeds are probably a little low.", "longitudinal_and_transverse_speeds_km_per_s": [3.11, 1.73], "at_300_k_w_per_m_k": 0.4, "at_high_temperature_w_per_m_k": 0.42}, "thermodynamics": {"method": "Our harmonic sums over the same r²SCAN+rVV10 modes of our DFT code, at constant volume.", "known_error": "They weren't checked against measurements. They leave out anharmonicity, expansion, the glass transition and the configurational entropy.", "heat_capacity_j_per_g_k": {"100 K": 0.245, "150 K": 0.318, "200 K": 0.362, "250 K": 0.388, "300 K": 0.405, "400 K": 0.423, "500 K": 0.433, "600 K": 0.438}, "vibrational_entropy_at_300_k_j_per_k_and_mole_of_atoms": 32.6, "zero_point_energy_mev_per_atom": 38.7}, "vibrations": {"method": "Our sums over the same harmonic r²SCAN+rVV10 modes and Allen–Feldman diffusivities of our DFT code, with the cells pooled. A participation ratio is 1 where all atoms share a mode's energy equally.", "known_error": "They weren't checked against measurements. In four cells of various glasses, VASP's wavenumbers agreed within about 5 cm⁻¹ (root mean square). So small a cell describes the lowest band poorly, and overstates a localised mode's participation ratio.", "columns": ["per cent of the modes", "their mean diffusivity in mm²/s", "per cent of the conductivity at 300 K", "their mean participation ratio at Γ", "per cent of the infrared intensity at Γ, by the Born charges of every cell"], "by_wavenumber_per_cm": {"0 to 50": [8.6, 0.437, 27.9, 0.31, 1.0], "50 to 100": [18.4, 0.243, 32.9, 0.39, 3.6], "100 to 150": [16.3, 0.151, 17.9, 0.38, 5.4], "150 to 200": [10.9, 0.091, 6.9, 0.26, 6.8], "200 to 250": [6.3, 0.033, 1.4, 0.1, 8.2], "250 to 300": [8.3, 0.049, 2.6, 0.11, 17.8], "300 to 350": [11.4, 0.059, 4.1, 0.15, 22.8], "350 to 400": [11.4, 0.065, 4.2, 0.16, 21.5], "400 to 450": [7.9, 0.049, 2.1, 0.12, 12.4], "450 to 500": [0.4, 0.008, 0.0, 0.04, 0.6]}}, "dielectric_response": {"method": "Perturbation theory in r²SCAN+rVV10 by our DFT code, on one shifted k-point, with the ions' part from the harmonic modes at Γ. One soft mode can dominate that part in a cell, so these are medians over every cell.", "known_error": "These weren't checked against measurements, and defect levels in a quenched cell's gap can inflate them. In 99 chalcogenide cells the electronic constant was a median 6% above that of a method in VASP, and the static one 9%.", "electronic_dielectric_constant": 5.57, "static_dielectric_constant": 11.5, "mean_born_charges_e": {"Ge": 2.67, "In": 2.94, "S": -1.61, "Se": -1.35}}, "run_times": ["r²SCAN+rVV10 relaxation, perturbation theory with a field and Allen–Feldman sums in our DFT code, 6 runs (100 atoms): 554 to 687 s each on 16 vCPUs (AMD EPYC)."]}